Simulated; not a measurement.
{"material": "monolayer antimonene on TiC(100)", "family": "contacts to monolayer semiconductors", "design": {"channel": "antimonene", "contact": "TiC", "face": null}, "system": "monolayer antimonene on TiC(100)", "channel": "antimonene", "contact": "TiC", "contact_structure": "rock salt", "contact_face": "(100)", "method": "One unstrained sheet on a slab of the contact, relaxed in r²SCAN+rVV10 by our DFT code, with 0.1 eV of Gaussian smearing, from a structure that the learned potential PET-MAD had chosen and relaxed. The free sheet's HSE06 band edges, with spin–orbit shifts from r²SCAN in VASP, are placed by the electrostatic potential at the sheet's innermost atoms. The values are the cells' weighted mean.", "check_against_measurements": {"summary": "Against published spectra of 18 monolayers on clean conductors (such as those of Bruix et al.), hole barriers were 0.20 eV off (root mean square, and 0.64 at worst), and the change from one channel to another 0.13 eV off, while three monolayer transistors' electron barriers (Xing et al. and Liu et al.) were 0.16 to 0.63 eV under the calculated ones. The change from one contact to another is much less sure: in those spectra it was 0.23 eV off, no better than predicting no change (0.20), and in devices, mostly of thicker flakes that were calculated as one sheet, it was 0.34 eV off against 0.42, a gain that rests on one laboratory's series, with only 5 of 14 large calculated changes measured at half their size or more. One more measured contact gave no result, as its relaxation didn't settle. A later comparison, with one spectrum each of MoSSe, WSSe, PtTe₂, phosphorene, arsenene and PbI₂ (such as that of Sakano et al.), was worse: their hole barriers were 0.38 eV off (0.73 for phosphorene), and a change of channel 0.41 eV, against 0.73 for predicting none. Beyond those, only the dichalcogenides of Mo and W, PtSe₂, InSe and GaSe were compared. The other properties, the metallic compounds and most of the other contacts weren't.", "properties": {"electron barrier": {"bar": "missed, with an error of 0.23 eV in a change of contact in spectra, against 0.20 for predicting no change, though it met the bar in devices and, over all the spectra, for a change of channel", "least_change_taken_as_resolved": "0.45 eV"}, "hole barrier": {"bar": "missed, with an error of 0.23 eV in a change of contact in spectra, against 0.20 for predicting no change, though it met the bar in devices and, over all the spectra, for a change of channel", "least_change_taken_as_resolved": "0.45 eV"}}, "failed": {"a barrier's change between two contacts, against spectra": "an error in a change of 0.23 eV, against a bar of 0.40 and 0.20 for predicting no change, though it beat that against devices"}}, "limits": "This is an ideal, clean and static contact to an undoped sheet, unlike a metal that is evaporated straight onto one. The free sheet's edges are moved rigidly, which leaves out the contact's screening of the gap and the mixing of their states. Barriers read from transistors can be far lower. Only pure Fe, Co and Ni have spin, and no charge density wave is looked for, though a contact's free top layer can relax into one. The sheet can shift one thin slab's work function by up to about 0.3 eV.", "caution": "Some of these results are doubtful; see the notes after them.", "definitions": "The electron barrier is the sheet's conduction edge less the Fermi level, and the hole barrier the Fermi level less its valence edge. The spacing is between the two facing planes of atoms. The work of separation parts the two without letting either relax.", "free_sheet": {"structure": "buckled honeycomb", "lattice_A": [4.071, 4.071], "ionisation_energy_eV": 4.9, "electron_affinity_eV": 3.431}, "values": {"electron_barrier_eV": 0.84, "hole_barrier_eV": 0.629, "work_function_of_slab_underside_eV": 4.631, "vacuum_level_change_on_adding_sheet_eV": -0.329, "rigid_work_of_separation_J_per_m2": 0.574, "spacing_between_outer_planes_A": 2.807}, "cells": [{"contact_thickness": "5 planes", "contact_strains": [0.032, -0.0069], "area_A2": 143.5, "weight": 0.5, "values": {"electron_barrier_eV": 0.86, "hole_barrier_eV": 0.61, "work_function_of_slab_underside_eV": 4.639, "vacuum_level_change_on_adding_sheet_eV": -0.315, "rigid_work_of_separation_J_per_m2": 0.579, "spacing_between_outer_planes_A": 2.806}, "largest_force_eV_per_A": 0.016, "structure_from_learned_potential": {"cell_A": [[0.0, 7.051, 0.0], [-20.353, 0.0, 0.0], [0.0, 0.0, 27.338]], "symbols": ["Sb", "Sb", "Sb", "Sb", "Sb", "Sb", "Sb", "Sb", "Sb", "Sb", "Sb", "Sb", "Sb", "Sb", "Sb", "Sb", "Sb", "Sb", "Sb", "Sb", "Ti", "Ti", "Ti", "Ti", "Ti", "Ti", "Ti", "Ti", "Ti", "Ti", "Ti", "Ti", "Ti", "Ti", "Ti", "C", "C", "C", "C", "C", "C", "C", "C", "C", "C", "C", "C", "C", "C", "C", "Ti", "Ti", "Ti", "Ti", "Ti", "Ti", "Ti", "Ti", "Ti", "Ti", "Ti", "Ti", "Ti", "Ti", "Ti", "C", "C", "C", "C", "C", "C", "C", "C", "C", "C", "C", "C", "C", "C", "C", "Ti", "Ti", "Ti", "Ti", "Ti", "Ti", "Ti", "Ti", "Ti", "Ti", "Ti", "Ti", "Ti", "Ti", "Ti", "C", "C", "C", "C", "C", "C", "C", "C", "C", "C", "C", "C", "C", "C", "C", "Ti", "Ti", "Ti", "Ti", "Ti", "Ti", "Ti", "Ti", "Ti", "Ti", "Ti", "Ti", "Ti", "Ti", "Ti", "C", "C", "C", "C", "C", "C", "C", "C", "C", "C", "C", "C", "C", "C", "C", "Ti", "Ti", "Ti", "Ti", "Ti", "Ti", "Ti", "Ti", "Ti", "Ti", "Ti", "Ti", "Ti", "Ti", "Ti", "C", "C", "C", "C", "C", "C", "C", "C", "C", "C", "C", "C", "C", "C", "C"], "positions_A": [[-19.186, -0.15, 18.079], [-16.973, 1.18, 19.375], [-21.23, 3.205, 18.469], [-18.916, 4.478, 19.551], [-14.511, 0.111, 18.378], [-12.794, 1.474, 20.241], [-16.634, 3.684, 17.911], [-14.589, 5.004, 20.211], [-10.726, 0.379, 18.572], [-8.692, 1.313, 20.338], [-12.717, 3.77, 18.503], [-10.65, 4.937, 20.027], [-6.843, -0.032, 18.6], [-4.693, 1.103, 20.029], [-8.597, 3.549, 18.547], [-6.724, 4.738, 20.329], [-2.66, -0.286, 18.527], [-0.651, 0.921, 20.171], [-4.786, 3.575, 18.562], [-2.698, 4.49, 20.287], [-2.719, 5.656, 15.568], [-1.371, 2.822, 15.574], [-0.027, 0.013, 15.537], [-5.42, 4.226, 15.578], [-4.075, 1.414, 15.536], [-9.497, 5.636, 15.536], [-8.14, 2.826, 15.583], [-6.788, -0.004, 15.589], [-12.208, 4.227, 15.575], [-10.847, 1.396, 15.576], [-16.264, 5.689, 15.524], [-14.874, 2.795, 15.524], [-13.559, -0.014, 15.566], [-19.038, 4.227, 15.562], [-17.641, 1.396, 15.555], [-19.665, 2.133, 15.63], [-18.29, 6.339, 15.665], [-16.977, 3.508, 15.71], [-2.024, 0.739, 15.63], [-0.672, 4.966, 15.642], [-6.107, 2.12, 15.652], [-4.744, 6.352, 15.652], [-3.375, 3.535, 15.634], [-8.817, 0.706, 15.641], [-7.457, 4.942, 15.643], [-12.897, 2.089, 15.639], [-11.544, 6.32, 15.64], [-10.19, 3.521, 15.647], [-15.622, 0.712, 15.614], [-14.26, 4.928, 15.628], [-2.035, 0.705, 13.467], [-0.678, 4.935, 13.467], [-19.675, 2.115, 13.467], [-4.749, 6.346, 13.467], [-3.392, 3.525, 13.467], [-8.82, 0.705, 13.467], [-7.463, 4.935, 13.467], [-6.106, 2.115, 13.467], [-11.533, 6.346, 13.467], [-10.177, 3.525, 13.467], [-15.604, 0.705, 13.467], [-14.247, 4.935, 13.467], [-12.89, 2.115, 13.467], [-18.318, 6.346, 13.467], [-16.961, 3.525, 13.467], [-18.996, 4.23, 13.49], [-17.639, 1.41, 13.49], [-16.282, 5.64, 13.49], [-1.357, 2.82, 13.49], [0.0, 0.0, 13.49], [-5.428, 4.23, 13.49], [-4.071, 1.41, 13.49], [-2.714, 5.64, 13.49], [-8.141, 2.82, 13.49], [-6.784, 0.0, 13.49], [-12.212, 4.23, 13.49], [-10.855, 1.41, 13.49], [-9.498, 5.64, 13.49], [-14.926, 2.82, 13.49], [-13.569, 0.0, 13.49], [-1.357, 2.82, 11.319], [0.0, 0.0, 11.319], [-18.996, 4.23, 11.319], [-4.071, 1.41, 11.319], [-2.714, 5.64, 11.319], [-8.141, 2.82, 11.319], [-6.784, 0.0, 11.319], [-5.428, 4.23, 11.319], [-10.855, 1.41, 11.319], [-9.498, 5.64, 11.319], [-14.926, 2.82, 11.319], [-13.569, 0.0, 11.319], [-12.212, 4.23, 11.319], [-17.639, 1.41, 11.319], [-16.282, 5.64, 11.319], [-18.318, 6.346, 11.324], [-16.961, 3.525, 11.324], [-15.604, 0.705, 11.324], [-0.678, 4.935, 11.324], [-19.675, 2.115, 11.324], [-4.749, 6.346, 11.324], [-3.392, 3.525, 11.324], [-2.035, 0.705, 11.324], [-7.463, 4.935, 11.324], [-6.106, 2.115, 11.324], [-11.533, 6.346, 11.324], [-10.177, 3.525, 11.324], [-8.82, 0.705, 11.324], [-14.247, 4.935, 11.324], [-12.89, 2.115, 11.324], [-0.678, 4.935, 9.175], [-19.675, 2.115, 9.175], [-18.318, 6.346, 9.175], [-3.392, 3.525, 9.175], [-2.035, 0.705, 9.175], [-7.463, 4.935, 9.175], [-6.106, 2.115, 9.175], [-4.749, 6.346, 9.175], [-10.177, 3.525, 9.175], [-8.82, 0.705, 9.175], [-14.247, 4.935, 9.175], [-12.89, 2.115, 9.175], [-11.533, 6.346, 9.175], [-16.961, 3.525, 9.175], [-15.604, 0.705, 9.175], [-17.639, 1.41, 9.166], [-16.282, 5.64, 9.166], [-14.926, 2.82, 9.166], [-20.353, 0.0, 9.166], [-18.996, 4.23, 9.166], [-4.071, 1.41, 9.166], [-2.714, 5.64, 9.166], [-1.357, 2.82, 9.166], [-6.784, 0.0, 9.166], [-5.428, 4.23, 9.166], [-10.855, 1.41, 9.166], [-9.498, 5.64, 9.166], [-8.141, 2.82, 9.166], [-13.569, 0.0, 9.166], [-12.212, 4.23, 9.166], [0.0, 0.0, 7.095], [-18.996, 4.23, 7.095], [-17.639, 1.41, 7.095], [-2.714, 5.64, 7.095], [-1.357, 2.82, 7.095], [-6.784, 0.0, 7.095], [-5.428, 4.23, 7.095], [-4.071, 1.41, 7.095], [-9.498, 5.64, 7.095], [-8.141, 2.82, 7.095], [-13.569, 0.0, 7.095], [-12.212, 4.23, 7.095], [-10.855, 1.41, 7.095], [-16.282, 5.64, 7.095], [-14.926, 2.82, 7.095], [-16.961, 3.525, 7.0], [-15.604, 0.705, 7.0], [-14.247, 4.935, 7.0], [-19.675, 2.115, 7.0], [-18.318, 6.346, 7.0], [-3.392, 3.525, 7.0], [-2.035, 0.705, 7.0], [-0.678, 4.935, 7.0], [-6.106, 2.115, 7.0], [-4.749, 6.346, 7.0], [-10.177, 3.525, 7.0], [-8.82, 0.705, 7.0], [-7.463, 4.935, 7.0], [-12.89, 2.115, 7.0], [-11.533, 6.346, 7.0]]}, "structure_after_dft": {"cell_A": [[0.0, 7.051, 0.0], [-20.353, 0.0, 0.0], [0.0, 0.0, 27.338]], "symbols": ["Sb", "Sb", "Sb", "Sb", "Sb", "Sb", "Sb", "Sb", "Sb", "Sb", "Sb", "Sb", "Sb", "Sb", "Sb", "Sb", "Sb", "Sb", "Sb", "Sb", "Ti", "Ti", "Ti", "Ti", "Ti", "Ti", "Ti", "Ti", "Ti", "Ti", "Ti", "Ti", "Ti", "Ti", "Ti", "C", "C", "C", "C", "C", "C", "C", "C", "C", "C", "C", "C", "C", "C", "C", "Ti", "Ti", "Ti", "Ti", "Ti", "Ti", "Ti", "Ti", "Ti", "Ti", "Ti", "Ti", "Ti", "Ti", "Ti", "C", "C", "C", "C", "C", "C", "C", "C", "C", "C", "C", "C", "C", "C", "C", "Ti", "Ti", "Ti", "Ti", "Ti", "Ti", "Ti", "Ti", "Ti", "Ti", "Ti", "Ti", "Ti", "Ti", "Ti", "C", "C", "C", "C", "C", "C", "C", "C", "C", "C", "C", "C", "C", "C", "C", "Ti", "Ti", "Ti", "Ti", "Ti", "Ti", "Ti", "Ti", "Ti", "Ti", "Ti", "Ti", "Ti", "Ti", "Ti", "C", "C", "C", "C", "C", "C", "C", "C", "C", "C", "C", "C", "C", "C", "C", "Ti", "Ti", "Ti", "Ti", "Ti", "Ti", "Ti", "Ti", "Ti", "Ti", "Ti", "Ti", "Ti", "Ti", "Ti", "C", "C", "C", "C", "C", "C", "C", "C", "C", "C", "C", "C", "C", "C", "C"], "positions_A": [[-19.252, 0.002, 18.21], [-16.965, 1.21, 19.46], [-21.199, 3.336, 18.446], [-18.911, 4.598, 19.59], [-14.647, 0.024, 18.338], [-12.853, 1.39, 20.147], [-16.692, 3.68, 17.939], [-14.768, 4.866, 20.113], [-10.77, 0.329, 18.486], [-8.752, 1.288, 20.273], [-12.784, 3.702, 18.478], [-10.676, 4.913, 19.943], [-6.842, 0.018, 18.568], [-4.739, 1.21, 20.026], [-8.615, 3.535, 18.514], [-6.761, 4.786, 20.273], [-2.687, -0.136, 18.537], [-0.712, 1.078, 20.204], [-4.796, 3.645, 18.533], [-2.712, 4.596, 20.22], [-2.712, 5.67, 15.564], [-1.359, 2.829, 15.574], [0.004, 0.006, 15.55], [-5.411, 4.221, 15.578], [-4.071, 1.414, 15.536], [-9.502, 5.633, 15.533], [-8.144, 2.837, 15.58], [-6.786, -0.001, 15.586], [-12.212, 4.221, 15.574], [-10.847, 1.386, 15.574], [-16.279, 5.663, 15.528], [-14.901, 2.807, 15.527], [-13.577, -0.007, 15.563], [-19.018, 4.23, 15.536], [-17.642, 1.396, 15.536], [-19.667, 2.124, 15.632], [-18.29, 6.337, 15.631], [-16.985, 3.507, 15.684], [-2.022, 0.735, 15.632], [-0.668, 4.965, 15.645], [-6.098, 2.118, 15.65], [-4.74, 6.357, 15.651], [-3.377, 3.532, 15.642], [-8.827, 0.702, 15.647], [-7.462, 4.938, 15.647], [-12.907, 2.083, 15.644], [-11.544, 6.312, 15.639], [-10.19, 3.525, 15.643], [-15.621, 0.708, 15.619], [-14.257, 4.929, 15.626], [-2.035, 0.705, 13.457], [-0.678, 4.935, 13.457], [-19.675, 2.115, 13.457], [-4.749, 6.346, 13.457], [-3.392, 3.525, 13.457], [-8.82, 0.705, 13.457], [-7.463, 4.935, 13.457], [-6.106, 2.115, 13.457], [-11.533, 6.346, 13.457], [-10.177, 3.525, 13.457], [-15.604, 0.705, 13.457], [-14.247, 4.935, 13.457], [-12.89, 2.115, 13.457], [-18.318, 6.346, 13.457], [-16.961, 3.525, 13.457], [-18.996, 4.23, 13.489], [-17.639, 1.41, 13.489], [-16.282, 5.64, 13.489], [-1.357, 2.82, 13.489], [0.0, 0.0, 13.489], [-5.428, 4.23, 13.489], [-4.071, 1.41, 13.489], [-2.714, 5.64, 13.489], [-8.141, 2.82, 13.489], [-6.784, 0.0, 13.489], [-12.212, 4.23, 13.489], [-10.855, 1.41, 13.489], [-9.498, 5.64, 13.489], [-14.926, 2.82, 13.489], [-13.569, 0.0, 13.489], [-1.357, 2.82, 11.324], [0.0, 0.0, 11.324], [-18.996, 4.23, 11.324], [-4.071, 1.41, 11.324], [-2.714, 5.64, 11.324], [-8.141, 2.82, 11.324], [-6.784, 0.0, 11.324], [-5.428, 4.23, 11.324], [-10.855, 1.41, 11.324], [-9.498, 5.64, 11.324], [-14.926, 2.82, 11.324], [-13.569, 0.0, 11.324], [-12.212, 4.23, 11.324], [-17.639, 1.41, 11.324], [-16.282, 5.64, 11.324], [-18.318, 6.346, 11.326], [-16.961, 3.525, 11.326], [-15.604, 0.705, 11.326], [-0.678, 4.935, 11.326], [-19.675, 2.115, 11.326], [-4.749, 6.346, 11.326], [-3.392, 3.525, 11.326], [-2.035, 0.705, 11.326], [-7.463, 4.935, 11.326], [-6.106, 2.115, 11.326], [-11.533, 6.346, 11.326], [-10.177, 3.525, 11.326], [-8.82, 0.705, 11.326], [-14.247, 4.935, 11.326], [-12.89, 2.115, 11.326], [-0.678, 4.935, 9.192], [-19.675, 2.115, 9.192], [-18.318, 6.346, 9.192], [-3.392, 3.525, 9.192], [-2.035, 0.705, 9.192], [-7.463, 4.935, 9.192], [-6.106, 2.115, 9.192], [-4.749, 6.346, 9.192], [-10.177, 3.525, 9.192], [-8.82, 0.705, 9.192], [-14.247, 4.935, 9.192], [-12.89, 2.115, 9.192], [-11.533, 6.346, 9.192], [-16.961, 3.525, 9.192], [-15.604, 0.705, 9.192], [-17.639, 1.41, 9.168], [-16.282, 5.64, 9.168], [-14.926, 2.82, 9.168], [-20.353, 0.0, 9.168], [-18.996, 4.23, 9.168], [-4.071, 1.41, 9.168], [-2.714, 5.64, 9.168], [-1.357, 2.82, 9.168], [-6.784, 0.0, 9.168], [-5.428, 4.23, 9.168], [-10.855, 1.41, 9.168], [-9.498, 5.64, 9.168], [-8.141, 2.82, 9.168], [-13.569, 0.0, 9.168], [-12.212, 4.23, 9.168], [0.0, 0.0, 7.106], [-18.996, 4.23, 7.106], [-17.639, 1.41, 7.106], [-2.714, 5.64, 7.106], [-1.357, 2.82, 7.106], [-6.784, 0.0, 7.106], [-5.428, 4.23, 7.106], [-4.071, 1.41, 7.106], [-9.498, 5.64, 7.106], [-8.141, 2.82, 7.106], [-13.569, 0.0, 7.106], [-12.212, 4.23, 7.106], [-10.855, 1.41, 7.106], [-16.282, 5.64, 7.106], [-14.926, 2.82, 7.106], [-16.961, 3.525, 7.007], [-15.604, 0.705, 7.007], [-14.247, 4.935, 7.007], [-19.675, 2.115, 7.007], [-18.318, 6.346, 7.007], [-3.392, 3.525, 7.007], [-2.035, 0.705, 7.007], [-0.678, 4.935, 7.007], [-6.106, 2.115, 7.007], [-4.749, 6.346, 7.007], [-10.177, 3.525, 7.007], [-8.82, 0.705, 7.007], [-7.463, 4.935, 7.007], [-12.89, 2.115, 7.007], [-11.533, 6.346, 7.007]]}}, {"contact_thickness": "6 planes", "contact_strains": [0.032, -0.0069], "area_A2": 143.5, "weight": 0.5, "values": {"electron_barrier_eV": 0.82, "hole_barrier_eV": 0.649, "work_function_of_slab_underside_eV": 4.624, "vacuum_level_change_on_adding_sheet_eV": -0.343, "rigid_work_of_separation_J_per_m2": 0.57, "spacing_between_outer_planes_A": 2.807}, "largest_force_eV_per_A": 0.027, "structure_from_learned_potential": {"cell_A": [[0.0, 7.051, 0.0], [-20.353, 0.0, 0.0], [0.0, 0.0, 29.5]], "symbols": ["Sb", "Sb", "Sb", "Sb", "Sb", "Sb", "Sb", "Sb", "Sb", "Sb", "Sb", "Sb", "Sb", "Sb", "Sb", "Sb", "Sb", "Sb", "Sb", "Sb", "Ti", "Ti", "Ti", "Ti", "Ti", "Ti", "Ti", "Ti", "Ti", "Ti", "Ti", "Ti", "Ti", "Ti", "Ti", "C", "C", "C", "C", "C", "C", "C", "C", "C", "C", "C", "C", "C", "C", "C", "Ti", "Ti", "Ti", "Ti", "Ti", "Ti", "Ti", "Ti", "Ti", "Ti", "Ti", "Ti", "Ti", "Ti", "Ti", "C", "C", "C", "C", "C", "C", "C", "C", "C", "C", "C", "C", "C", "C", "C", "Ti", "Ti", "Ti", "Ti", "Ti", "Ti", "Ti", "Ti", "Ti", "Ti", "Ti", "Ti", "Ti", "Ti", "Ti", "C", "C", "C", "C", "C", "C", "C", "C", "C", "C", "C", "C", "C", "C", "C", "Ti", "Ti", "Ti", "Ti", "Ti", "Ti", "Ti", "Ti", "Ti", "Ti", "Ti", "Ti", "Ti", "Ti", "Ti", "C", "C", "C", "C", "C", "C", "C", "C", "C", "C", "C", "C", "C", "C", "C", "Ti", "Ti", "Ti", "Ti", "Ti", "Ti", "Ti", "Ti", "Ti", "Ti", "Ti", "Ti", "Ti", "Ti", "Ti", "C", "C", "C", "C", "C", "C", "C", "C", "C", "C", "C", "C", "C", "C", "C", "Ti", "Ti", "Ti", "Ti", "Ti", "Ti", "Ti", "Ti", "Ti", "Ti", "Ti", "Ti", "Ti", "Ti", "Ti", "C", "C", "C", "C", "C", "C", "C", "C", "C", "C", "C", "C", "C", "C", "C"], "positions_A": [[-29.205, 4.984, 20.726], [-27.116, 5.898, 22.45], [-31.264, 8.426, 20.762], [-29.111, 9.56, 22.189], [-25.298, 4.614, 20.628], [-22.984, 5.887, 21.711], [-27.08, 8.171, 20.686], [-25.071, 9.381, 22.328], [-20.7, 5.091, 20.075], [-18.66, 6.407, 22.368], [-23.249, 8.307, 20.234], [-21.041, 9.637, 21.538], [-16.782, 5.176, 20.664], [-14.717, 6.343, 22.191], [-18.58, 8.568, 20.54], [-16.861, 9.929, 22.402], [-12.666, 4.955, 20.708], [-10.794, 6.145, 22.491], [-14.794, 8.834, 20.732], [-12.76, 9.77, 22.5], [-2.756, 5.637, 17.724], [-1.359, 2.807, 17.717], [0.018, 0.048, 17.687], [-5.443, 4.233, 17.735], [-4.099, 1.423, 17.698], [-9.49, 5.635, 17.74], [-8.146, 2.824, 17.698], [-6.79, 0.015, 17.73], [-12.211, 4.236, 17.744], [-10.858, 1.405, 17.751], [-16.278, 5.636, 17.737], [-14.918, 2.805, 17.739], [-13.567, -0.005, 17.699], [-18.944, 4.205, 17.686], [-17.63, 1.396, 17.728], [-19.693, 2.122, 17.777], [-18.331, 6.338, 17.791], [-16.968, 3.499, 17.803], [-2.007, 0.699, 17.83], [-0.694, 4.919, 17.873], [-6.094, 2.15, 17.794], [-4.743, 6.376, 17.804], [-3.382, 3.543, 17.793], [-8.815, 0.711, 17.815], [-7.446, 4.945, 17.797], [-12.888, 2.116, 17.804], [-11.528, 6.352, 17.806], [-10.177, 3.53, 17.815], [-15.615, 0.679, 17.804], [-14.26, 4.931, 17.81], [-2.035, 0.705, 15.627], [-0.678, 4.935, 15.627], [-19.675, 2.115, 15.627], [-4.749, 6.346, 15.627], [-3.392, 3.525, 15.627], [-8.82, 0.705, 15.627], [-7.463, 4.935, 15.627], [-6.106, 2.115, 15.627], [-11.533, 6.346, 15.627], [-10.177, 3.525, 15.627], [-15.604, 0.705, 15.627], [-14.247, 4.935, 15.627], [-12.89, 2.115, 15.627], [-18.318, 6.346, 15.627], [-16.961, 3.525, 15.627], [-18.996, 4.23, 15.653], [-17.639, 1.41, 15.653], [-16.282, 5.64, 15.653], [-1.357, 2.82, 15.653], [0.0, 0.0, 15.653], [-5.428, 4.23, 15.653], [-4.071, 1.41, 15.653], [-2.714, 5.64, 15.653], [-8.141, 2.82, 15.653], [-6.784, 0.0, 15.653], [-12.212, 4.23, 15.653], [-10.855, 1.41, 15.653], [-9.498, 5.64, 15.653], [-14.926, 2.82, 15.653], [-13.569, 0.0, 15.653], [-1.357, 2.82, 13.481], [0.0, 0.0, 13.481], [-18.996, 4.23, 13.481], [-4.071, 1.41, 13.481], [-2.714, 5.64, 13.481], [-8.141, 2.82, 13.481], [-6.784, 0.0, 13.481], [-5.428, 4.23, 13.481], [-10.855, 1.41, 13.481], [-9.498, 5.64, 13.481], [-14.926, 2.82, 13.481], [-13.569, 0.0, 13.481], [-12.212, 4.23, 13.481], [-17.639, 1.41, 13.481], [-16.282, 5.64, 13.481], [-18.318, 6.346, 13.49], [-16.961, 3.525, 13.49], [-15.604, 0.705, 13.49], [-0.678, 4.935, 13.49], [-19.675, 2.115, 13.49], [-4.749, 6.346, 13.49], [-3.392, 3.525, 13.49], [-2.035, 0.705, 13.49], [-7.463, 4.935, 13.49], [-6.106, 2.115, 13.49], [-11.533, 6.346, 13.49], [-10.177, 3.525, 13.49], [-8.82, 0.705, 13.49], [-14.247, 4.935, 13.49], [-12.89, 2.115, 13.49], [-0.678, 4.935, 11.323], [-19.675, 2.115, 11.323], [-18.318, 6.346, 11.323], [-3.392, 3.525, 11.323], [-2.035, 0.705, 11.323], [-7.463, 4.935, 11.323], [-6.106, 2.115, 11.323], [-4.749, 6.346, 11.323], [-10.177, 3.525, 11.323], [-8.82, 0.705, 11.323], [-14.247, 4.935, 11.323], [-12.89, 2.115, 11.323], [-11.533, 6.346, 11.323], [-16.961, 3.525, 11.323], [-15.604, 0.705, 11.323], [-17.639, 1.41, 11.32], [-16.282, 5.64, 11.32], [-14.926, 2.82, 11.32], [-20.353, 0.0, 11.32], [-18.996, 4.23, 11.32], [-4.071, 1.41, 11.32], [-2.714, 5.64, 11.32], [-1.357, 2.82, 11.32], [-6.784, 0.0, 11.32], [-5.428, 4.23, 11.32], [-10.855, 1.41, 11.32], [-9.498, 5.64, 11.32], [-8.141, 2.82, 11.32], [-13.569, 0.0, 11.32], [-12.212, 4.23, 11.32], [0.0, 0.0, 9.178], [-18.996, 4.23, 9.178], [-17.639, 1.41, 9.178], [-2.714, 5.64, 9.178], [-1.357, 2.82, 9.178], [-6.784, 0.0, 9.178], [-5.428, 4.23, 9.178], [-4.071, 1.41, 9.178], [-9.498, 5.64, 9.178], [-8.141, 2.82, 9.178], [-13.569, 0.0, 9.178], [-12.212, 4.23, 9.178], [-10.855, 1.41, 9.178], [-16.282, 5.64, 9.178], [-14.926, 2.82, 9.178], [-16.961, 3.525, 9.166], [-15.604, 0.705, 9.166], [-14.247, 4.935, 9.166], [-19.675, 2.115, 9.166], [-18.318, 6.346, 9.166], [-3.392, 3.525, 9.166], [-2.035, 0.705, 9.166], [-0.678, 4.935, 9.166], [-6.106, 2.115, 9.166], [-4.749, 6.346, 9.166], [-10.177, 3.525, 9.166], [-8.82, 0.705, 9.166], [-7.463, 4.935, 9.166], [-12.89, 2.115, 9.166], [-11.533, 6.346, 9.166], [-19.675, 2.115, 7.095], [-18.318, 6.346, 7.095], [-16.961, 3.525, 7.095], [-2.035, 0.705, 7.095], [-0.678, 4.935, 7.095], [-6.106, 2.115, 7.095], [-4.749, 6.346, 7.095], [-3.392, 3.525, 7.095], [-8.82, 0.705, 7.095], [-7.463, 4.935, 7.095], [-12.89, 2.115, 7.095], [-11.533, 6.346, 7.095], [-10.177, 3.525, 7.095], [-15.604, 0.705, 7.095], [-14.247, 4.935, 7.095], [-16.282, 5.64, 7.0], [-14.926, 2.82, 7.0], [-13.569, 0.0, 7.0], [-18.996, 4.23, 7.0], [-17.639, 1.41, 7.0], [-2.714, 5.64, 7.0], [-1.357, 2.82, 7.0], [0.0, 0.0, 7.0], [-5.428, 4.23, 7.0], [-4.071, 1.41, 7.0], [-9.498, 5.64, 7.0], [-8.141, 2.82, 7.0], [-6.784, 0.0, 7.0], [-12.212, 4.23, 7.0], [-10.855, 1.41, 7.0]]}, "structure_after_dft": {"cell_A": [[0.0, 7.051, 0.0], [-20.353, 0.0, 0.0], [0.0, 0.0, 29.5]], "symbols": ["Sb", "Sb", "Sb", "Sb", "Sb", "Sb", "Sb", "Sb", "Sb", "Sb", "Sb", "Sb", "Sb", "Sb", "Sb", "Sb", "Sb", "Sb", "Sb", "Sb", "Ti", "Ti", "Ti", "Ti", "Ti", "Ti", "Ti", "Ti", "Ti", "Ti", "Ti", "Ti", "Ti", "Ti", "Ti", "C", "C", "C", "C", "C", "C", "C", "C", "C", "C", "C", "C", "C", "C", "C", "Ti", "Ti", "Ti", "Ti", "Ti", "Ti", "Ti", "Ti", "Ti", "Ti", "Ti", "Ti", "Ti", "Ti", "Ti", "C", "C", "C", "C", "C", "C", "C", "C", "C", "C", "C", "C", "C", "C", "C", "Ti", "Ti", "Ti", "Ti", "Ti", "Ti", "Ti", "Ti", "Ti", "Ti", "Ti", "Ti", "Ti", "Ti", "Ti", "C", "C", "C", "C", "C", "C", "C", "C", "C", "C", "C", "C", "C", "C", "C", "Ti", "Ti", "Ti", "Ti", "Ti", "Ti", "Ti", "Ti", "Ti", "Ti", "Ti", "Ti", "Ti", "Ti", "Ti", "C", "C", "C", "C", "C", "C", "C", "C", "C", "C", "C", "C", "C", "C", "C", "Ti", "Ti", "Ti", "Ti", "Ti", "Ti", "Ti", "Ti", "Ti", "Ti", "Ti", "Ti", "Ti", "Ti", "Ti", "C", "C", "C", "C", "C", "C", "C", "C", "C", "C", "C", "C", "C", "C", "C", "Ti", "Ti", "Ti", "Ti", "Ti", "Ti", "Ti", "Ti", "Ti", "Ti", "Ti", "Ti", "Ti", "Ti", "Ti", "C", "C", "C", "C", "C", "C", "C", "C", "C", "C", "C", "C", "C", "C", "C"], "positions_A": [[-29.222, 5.061, 20.684], [-27.141, 6.015, 22.371], [-31.265, 8.486, 20.72], [-29.165, 9.679, 22.181], [-25.276, 4.751, 20.602], [-22.999, 6.02, 21.758], [-27.112, 8.336, 20.69], [-25.14, 9.547, 22.365], [-20.781, 5.103, 20.106], [-18.846, 6.281, 22.25], [-23.331, 8.473, 20.369], [-21.037, 9.68, 21.613], [-16.848, 5.117, 20.631], [-14.744, 6.334, 22.097], [-18.714, 8.501, 20.486], [-16.923, 9.859, 22.306], [-12.686, 4.954, 20.665], [-10.832, 6.203, 22.424], [-14.843, 8.797, 20.64], [-12.823, 9.757, 22.423], [-2.737, 5.641, 17.688], [-1.361, 2.803, 17.688], [0.004, 0.023, 17.679], [-5.429, 4.239, 17.725], [-4.065, 1.416, 17.702], [-9.481, 5.632, 17.729], [-8.142, 2.824, 17.687], [-6.782, 0.029, 17.715], [-12.214, 4.248, 17.732], [-10.857, 1.409, 17.737], [-16.284, 5.63, 17.725], [-14.917, 2.796, 17.725], [-13.572, -0.006, 17.684], [-18.971, 4.219, 17.678], [-17.648, 1.402, 17.714], [-19.693, 2.112, 17.776], [-18.33, 6.338, 17.778], [-16.981, 3.496, 17.798], [-2.009, 0.697, 17.784], [-0.698, 4.915, 17.846], [-6.092, 2.146, 17.788], [-4.738, 6.374, 17.798], [-3.383, 3.534, 17.787], [-8.811, 0.717, 17.804], [-7.448, 4.944, 17.796], [-12.9, 2.109, 17.801], [-11.534, 6.347, 17.801], [-10.168, 3.528, 17.804], [-15.616, 0.671, 17.796], [-14.262, 4.932, 17.797], [-2.035, 0.705, 15.607], [-0.678, 4.935, 15.607], [-19.675, 2.115, 15.607], [-4.749, 6.346, 15.607], [-3.392, 3.525, 15.607], [-8.82, 0.705, 15.607], [-7.463, 4.935, 15.607], [-6.106, 2.115, 15.607], [-11.533, 6.346, 15.607], [-10.177, 3.525, 15.607], [-15.604, 0.705, 15.607], [-14.247, 4.935, 15.607], [-12.89, 2.115, 15.607], [-18.318, 6.346, 15.607], [-16.961, 3.525, 15.607], [-18.996, 4.23, 15.642], [-17.639, 1.41, 15.642], [-16.282, 5.64, 15.642], [-1.357, 2.82, 15.642], [0.0, 0.0, 15.642], [-5.428, 4.23, 15.642], [-4.071, 1.41, 15.642], [-2.714, 5.64, 15.642], [-8.141, 2.82, 15.642], [-6.784, 0.0, 15.642], [-12.212, 4.23, 15.642], [-10.855, 1.41, 15.642], [-9.498, 5.64, 15.642], [-14.926, 2.82, 15.642], [-13.569, 0.0, 15.642], [-1.357, 2.82, 13.474], [0.0, 0.0, 13.474], [-18.996, 4.23, 13.474], [-4.071, 1.41, 13.474], [-2.714, 5.64, 13.474], [-8.141, 2.82, 13.474], [-6.784, 0.0, 13.474], [-5.428, 4.23, 13.474], [-10.855, 1.41, 13.474], [-9.498, 5.64, 13.474], [-14.926, 2.82, 13.474], [-13.569, 0.0, 13.474], [-12.212, 4.23, 13.474], [-17.639, 1.41, 13.474], [-16.282, 5.64, 13.474], [-18.318, 6.346, 13.488], [-16.961, 3.525, 13.488], [-15.604, 0.705, 13.488], [-0.678, 4.935, 13.488], [-19.675, 2.115, 13.488], [-4.749, 6.346, 13.488], [-3.392, 3.525, 13.488], [-2.035, 0.705, 13.488], [-7.463, 4.935, 13.488], [-6.106, 2.115, 13.488], [-11.533, 6.346, 13.488], [-10.177, 3.525, 13.488], [-8.82, 0.705, 13.488], [-14.247, 4.935, 13.488], [-12.89, 2.115, 13.488], [-0.678, 4.935, 11.334], [-19.675, 2.115, 11.334], [-18.318, 6.346, 11.334], [-3.392, 3.525, 11.334], [-2.035, 0.705, 11.334], [-7.463, 4.935, 11.334], [-6.106, 2.115, 11.334], [-4.749, 6.346, 11.334], [-10.177, 3.525, 11.334], [-8.82, 0.705, 11.334], [-14.247, 4.935, 11.334], [-12.89, 2.115, 11.334], [-11.533, 6.346, 11.334], [-16.961, 3.525, 11.334], [-15.604, 0.705, 11.334], [-17.639, 1.41, 11.324], [-16.282, 5.64, 11.324], [-14.926, 2.82, 11.324], [-20.353, 0.0, 11.324], [-18.996, 4.23, 11.324], [-4.071, 1.41, 11.324], [-2.714, 5.64, 11.324], [-1.357, 2.82, 11.324], [-6.784, 0.0, 11.324], [-5.428, 4.23, 11.324], [-10.855, 1.41, 11.324], [-9.498, 5.64, 11.324], [-8.141, 2.82, 11.324], [-13.569, 0.0, 11.324], [-12.212, 4.23, 11.324], [0.0, 0.0, 9.201], [-18.996, 4.23, 9.201], [-17.639, 1.41, 9.201], [-2.714, 5.64, 9.201], [-1.357, 2.82, 9.201], [-6.784, 0.0, 9.201], [-5.428, 4.23, 9.201], [-4.071, 1.41, 9.201], [-9.498, 5.64, 9.201], [-8.141, 2.82, 9.201], [-13.569, 0.0, 9.201], [-12.212, 4.23, 9.201], [-10.855, 1.41, 9.201], [-16.282, 5.64, 9.201], [-14.926, 2.82, 9.201], [-16.961, 3.525, 9.172], [-15.604, 0.705, 9.172], [-14.247, 4.935, 9.172], [-19.675, 2.115, 9.172], [-18.318, 6.346, 9.172], [-3.392, 3.525, 9.172], [-2.035, 0.705, 9.172], [-0.678, 4.935, 9.172], [-6.106, 2.115, 9.172], [-4.749, 6.346, 9.172], [-10.177, 3.525, 9.172], [-8.82, 0.705, 9.172], [-7.463, 4.935, 9.172], [-12.89, 2.115, 9.172], [-11.533, 6.346, 9.172], [-19.675, 2.115, 7.113], [-18.318, 6.346, 7.113], [-16.961, 3.525, 7.113], [-2.035, 0.705, 7.113], [-0.678, 4.935, 7.113], [-6.106, 2.115, 7.113], [-4.749, 6.346, 7.113], [-3.392, 3.525, 7.113], [-8.82, 0.705, 7.113], [-7.463, 4.935, 7.113], [-12.89, 2.115, 7.113], [-11.533, 6.346, 7.113], [-10.177, 3.525, 7.113], [-15.604, 0.705, 7.113], [-14.247, 4.935, 7.113], [-16.282, 5.64, 7.011], [-14.926, 2.82, 7.011], [-13.569, 0.0, 7.011], [-18.996, 4.23, 7.011], [-17.639, 1.41, 7.011], [-2.714, 5.64, 7.011], [-1.357, 2.82, 7.011], [0.0, 0.0, 7.011], [-5.428, 4.23, 7.011], [-4.071, 1.41, 7.011], [-9.498, 5.64, 7.011], [-8.141, 2.82, 7.011], [-6.784, 0.0, 7.011], [-12.212, 4.23, 7.011], [-10.855, 1.41, 7.011]]}}], "notes_on_the_results": {"notes": ["in the first cell, the atoms of the sheet's lowest plane lie from 2.34 to 2.97 Å over the contact's top plane, and the barriers are means over places that differ by up to 0.30 eV", "in the second cell, the atoms of the sheet's lowest plane lie from 2.35 to 2.97 Å over the contact's top plane, and the barriers are means over places that differ by up to 0.29 eV", "some of the sheet's atoms lie about a bond's length from the contact's, so mixed states may lie in its gap"]}, "run_times": ["starting structure from the learned potential PET-MAD, 2 runs (170 to 200 atoms): 69 to 110 s each on 16 vCPUs (AMD EPYC, Intel Xeon).", "r²SCAN+rVV10 relaxation in our DFT code, 2 runs (170 to 200 atoms): 1,350 to 1,983 s each on 60 vCPUs (AMD EPYC, Intel Xeon).", "r²SCAN+rVV10 single point in our DFT code, 2 runs (170 to 200 atoms): 361 to 367 s each on 60 vCPUs (Intel Xeon).", "r²SCAN+rVV10 single points on the whole and its two parts in our DFT code, 2 runs (170 to 200 atoms): 342 to 416 s each on 60 vCPUs (AMD EPYC)."]}